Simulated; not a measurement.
{"formula": "YBiCr2O8", "space_group": "F222", "property": "infrared spectrum", "method": {"name": "PBEsol+U (U = 2.8 eV on Cr), from the harmonic vibrations at Γ and the Born charges", "program": "dft", "known_error": "In our tests of r²SCAN on 200 measured infrared and Raman lines of 41 crystals, half of the frequencies were within 1.6% and nine in ten within 7%, soft ones worst, but no intensity was compared with a measurement; none of those tests was on a magnet or was in PBEsol+U."}, "notes": ["By symmetry, the optical modes are 6A, seen in Raman spectra alone; and 9B1 + 9B2 + 9B3, seen in both Raman and infrared spectra.", "Only a few kinds of bond are examined in naming a mode's motion, so it may also stretch others.", "The lines are at their harmonic, transverse frequencies. Stability away from Γ wasn't calculated. Intensities are areas, averaged over directions and for a mole of the formula as it's written. A relative one has the largest as 100, and is null where symmetry forbids the line. Brackets give the direction of the field that is absorbed. Only the main shares of the kinetic energy are given.", "The values leave out spin–orbit coupling.", "The remaining notes are on the crystal's structure and ground state.", "r²SCAN+U can choose the wrong magnetic order, or give one to a crystal that really has none.", "With a U, an order of the d orbitals can distort a crystal far more than it really does."], "structure": {"cell": {"a": 6.331, "b": 10.078, "c": 10.277}, "sites": [["Y", "4a", 0, 0, 0], ["Bi", "4c", 0.25, 0.25, 0.25], ["Cr", "4b", 0, 0, 0.5], ["Cr", "4d", 0.25, 0.25, 0.75], ["O", "16k", 0.081, 0.1597, 0.8431], ["O", "16k", 0.1753, 0.093, 0.4147]], "relaxed_in": "r²SCAN+U (U = 1 eV on Cr)", "starting_structure": "a calculated one, made by putting other elements into a structure from the Materials Project or the Crystallography Open Database and relaxing it with the learned potential PET-OMat"}, "values": {"infrared_active_lines": 27, "strongest_line_cm-1": null}, "ground_state": {"method": "r²SCAN+U", "program": "dft", "energy_above_hull_meV_per_atom": 48, "magnetic_order": "ferromagnetic"}, "notes_on_the_results": {"notes": ["In r²SCAN+U the gap is under 0.3 eV, so the crystal was relaxed again in PBEsol+U, with a U of 2.8 eV on Cr. These results are for that crystal, and the structure that is given is the one from which it began. The new cell is 0.8% smaller, and its gap on the k-mesh is 0.10 eV. In PBEsol+U the gap is only 0.10 eV, just under our limit of 0.1 eV, below which the response to a field may not be converged. So the spectrum's numbers are only as calculated, and none but the number of lines counts as a value.", "The Born charges, as means over directions and each element's atoms, are 4.57 for Y, 5.92 for Bi, 4.16 for Cr and −2.35 for O. A line's dipole needn't follow from the mean Born charges, since their principal values run from 4.86 to 7.11 for Bi, from 2.06 to 6.78 for Cr and from −4.89 to −0.56 for O.", "The remaining notes are on the crystal's structure and ground state.", "The crystal's relaxation began in space group I-4m2 with 12 atoms in the primitive cell, and didn't keep that symmetry.", "In our tests on oxides of tetravalent or pentavalent Cr, so narrow a gap in r²SCAN with a U was typically a quarter of HSE06's. So it may be several times too narrow, though the only one that we could set against measurement was too wide."]}, "run_times": {"this_property": ["PBEsol+U single point, 5 runs (12 atoms, spin-polarised): from 10 s (32 k-points, light settings) to 78 s (256 k-points) on 4 vCPUs (Intel Xeon), summing to 2.3 min.", "PBEsol+U search for the lowest filling of the orbitals, 2 runs (12 atoms, 3×3×3 k-mesh, spin-polarised, light settings): 13 s to 2.8 min each on 4 vCPUs (Intel Xeon).", "PBEsol+U relaxation, 2 runs (12 atoms, spin-polarised): 26 s (576 k-points, 2 steps) and 36 s (5×5×5 k-mesh, 8 steps) on 16 vCPUs.", "PBEsol+U single point with band energies, 3 runs (12 atoms, 576 k-points, spin-polarised): from 26 s (bands at 56 k-points) to 74 s (bands at 151 k-points) on 16 vCPUs, summing to 2.2 min.", "PBEsol+U DFPT Γ-point phonons, permittivity and Born charges with their ground state (12 atoms, 240 k-points, 960-point k-mesh for the field's response in a reduced basis, spin-polarised): 13 min on 16 vCPUs (AMD EPYC).", "Together these used 4.7 vCPU-hours."]}}